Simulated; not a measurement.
{"conductor": "CuAl2 (θ phase)", "boundary": "(211) twin boundary", "disorientation_deg": 68, "guest": "Al in place of Cu", "series": ["The resistance that guests add to the (211) twin boundary of CuAl2 (θ phase)", "The resistance that Al adds to conductors' grain boundaries"], "method": "Landauer transmission at zero bias between two semi-infinite perfect crystals, from plane-wave PAW DFT in our DFT code, in r²SCAN, PBEsol and LAK (the meta-GGA of Lebeda, Aschebrock and Kümmel), all on one structure. The junction's potential comes from a slab of 120 atoms, with about 15 Å or more of each crystal, k-points that span 38 Å or more, a Gaussian smearing of 0.1 eV and no search for lower electronic states. Each crystal's potential comes from a bulk run of its own. The plane waves fade out smoothly around 450 eV in r²SCAN, 360 eV in PBEsol and 570 eV in LAK. The conductance per area, G, is averaged over the electrons' energies at 300 K, with the atoms at rest, and is summed over 1,310 inequivalent k-points in r²SCAN, which the program refined. With G₁ and G₂ the perfect crystals' ballistic conductances, the specific resistance is 1/G − (1/G₁ + 1/G₂)/2, a formula that takes the arriving electrons' directions to be randomised. 1 fΩ m² is 10⁻¹⁵ Ω m². Those sizes and methods are of the cell with 2.71 guests per nm². The clean boundary has the same cutoffs, in its own repeat.", "structure_found_by": "The clean boundary is flat, ordered and at 0 K. 873 trials on interatomic potentials, ranked by the learned potential PET-MAD, proposed its forms, at the crystal's own composition. r²SCAN relaxed the best in a periodic bicrystal, whose boundaries are about 14 Å apart, and this is the lowest that ended soundly, or the simplest that ties with it. It was then set between two perfect crystals at r²SCAN's lattice, which were held at the offset of that bicrystal's grains, and r²SCAN relaxed the 19 Å between them again, in a slab with about 7 Å or more of each. At 1.36 guests per nm², a learned potential proposed the guest's sites, r²SCAN relaxed 6 of them, and the lowest sound one was taken. Each denser cell starts from that site in a smaller repeat, with no new search, so it needn't be the lowest form at its coverage, and whether it would form wasn't calculated. Every cell was relaxed as a bicrystal with guests at one of its two boundaries, whose grains could part and slide, and then between perfect crystals as the clean one was. The guests are an ordered array, and not a random one. The dilute guest had no moment over 0.1 μB, so no cell has spin.", "tests": "On 15 ordered grain boundaries in 11 conductors, 25 Å of each crystal in the slab changed the resistance by at most 0.5%. Relaxing a region about 10 Å thicker around each of those boundaries changed its resistance by at most 2%. As a second code, SIESTA with TBtrans repeated 200 of our smaller ordered boundaries in PBEsol, on the same structures and by the same formula. Of those, 95 had a guest, and 183 were drawn at random. It gave no result on 2 more. Our DFT code's whole resistance differed from SIESTA's by a median 1.3%, and by at most 20%. In seven null tests, in which the guest was the host's own atom in a shaken supercell, the resistance came within 1.5% of the clean boundary's, and our margin for a real change is twice that. Without the refined run, what the guests add in the main method moved by a median 0.2% of the clean boundary's resistance, and by at most 3%, in 51 cells of 19 cases. A null test at copper's coherent twin was then 3.6% off, so without that run the margin is 7% at a boundary that reflects under a tenth.", "lab_check": "We found no usable measurement of what a known amount of an impurity adds to a boundary's resistance. On elemental metals' clean boundaries this method missed its lab check, as in earlier studies, since real polycrystals resisted up to several times as much.", "doubts": ["Some of these results are doubtful; see the notes after them."], "the_dilute_site": {"about": "In r²SCAN, PBEsol and RPBE, on r²SCAN's structures, scaled to each method's lattice, at a fixed length and at 0 K. A negative energy favours the boundary over the guest's lowest such site in the bulk. In 20 tests, twice the area moved such an energy by about 0.04 eV on average (3 to 6% of the mean size), and by 0.2 eV at most. The lab check above isn't of these energies.", "sort": "in place of Cu", "distance_from_the_boundary's_plane_A": 0.61, "segregation_energy_eV": {"r²SCAN": -0.39, "PBEsol": -0.38, "RPBE": -0.31}}, "by_coverage": [{"guests_per_nm2": 1.36, "guests'_spacing_along_their_rows_and_between_those_A": [8.4, 8.8], "doubts": ["Some of these results are doubtful; see the notes after them."], "results": {"r²SCAN": {"specific_resistance_fOhm_m2": 0.936, "conductance_per_fOhm_m2": 0.5031, "perfect_crystal's_ballistic_conductance_per_fOhm_m2": 0.951, "percent_of_channels_reflected": 47.1, "program's_estimate_of_the_k_sum's_error_in_the_conductance_percent": 0.8}, "PBEsol": {"specific_resistance_fOhm_m2": 0.893, "conductance_per_fOhm_m2": 0.5244, "perfect_crystal's_ballistic_conductance_per_fOhm_m2": 0.987, "percent_of_channels_reflected": 46.8, "program's_estimate_of_the_k_sum's_error_in_the_conductance_percent": 0.8}, "LAK": {"specific_resistance_fOhm_m2": 0.969, "conductance_per_fOhm_m2": 0.4898, "perfect_crystal's_ballistic_conductance_per_fOhm_m2": 0.932, "percent_of_channels_reflected": 47.5, "program's_estimate_of_the_k_sum's_error_in_the_conductance_percent": 0.8}}, "clean_boundary's_specific_resistance_fOhm_m2": {"r²SCAN": 0.914, "PBEsol": 0.867, "LAK": 0.948}, "added_resistance_fOhm_m2": {"r²SCAN": 0.022, "PBEsol": 0.027, "LAK": 0.022}, "added_as_percent_of_the_clean": {"r²SCAN": 2, "PBEsol": 3, "LAK": 2}, "agreement": "The change is within our margin of 3% in some of the methods.", "in_r²SCAN": {"guest's_neighbours_within_1.25_times_its_shortest_bonds_A": {"Cu": [2.37, 2.39, 2.42], "Al": [2.66, 2.72, 2.72, 2.74, 2.74, 2.77, 2.91]}, "widening_over_the_clean_boundary_A": 0.03, "grains'_slide_from_the_start_A": 0.04, "largest_change_in_a_distance_under_3.5_A_from_the_start_A": 0.03, "guest's_Bader_charge_e": 0.89}, "notes_on_the_results": {"doubts": ["In r²SCAN and PBEsol and LAK this cell or the clean one lacks the second, refined self-consistent run, so their difference is less sure."]}}, {"guests_per_nm2": 2.71, "guests'_spacing_along_their_rows_and_between_those_A": [4.9, 7.6], "doubts": ["Some of these results are doubtful; see the notes after them."], "results": {"r²SCAN": {"specific_resistance_fOhm_m2": 0.967, "conductance_per_fOhm_m2": 0.4953, "perfect_crystal's_ballistic_conductance_per_fOhm_m2": 0.951, "percent_of_channels_reflected": 47.9, "program's_estimate_of_the_k_sum's_error_in_the_conductance_percent": 0.7}, "PBEsol": {"specific_resistance_fOhm_m2": 0.923, "conductance_per_fOhm_m2": 0.5166, "perfect_crystal's_ballistic_conductance_per_fOhm_m2": 0.987, "percent_of_channels_reflected": 47.7, "program's_estimate_of_the_k_sum's_error_in_the_conductance_percent": 0.7}, "LAK": {"specific_resistance_fOhm_m2": 1.0, "conductance_per_fOhm_m2": 0.4813, "perfect_crystal's_ballistic_conductance_per_fOhm_m2": 0.932, "percent_of_channels_reflected": 48.3, "program's_estimate_of_the_k_sum's_error_in_the_conductance_percent": 0.7}}, "clean_boundary's_specific_resistance_fOhm_m2": {"r²SCAN": 0.914, "PBEsol": 0.867, "LAK": 0.948}, "added_resistance_fOhm_m2": {"r²SCAN": 0.053, "PBEsol": 0.056, "LAK": 0.057}, "added_as_percent_of_the_clean": {"r²SCAN": 6, "PBEsol": 7, "LAK": 6}, "agreement": "All 3 methods with a value have it raise the resistance, by 6% to 7%.", "in_r²SCAN": {"guest's_neighbours_within_1.25_times_its_shortest_bonds_A": {"Cu": [2.38, 2.39, 2.43], "Al": [2.67, 2.68, 2.69, 2.72, 2.76, 2.79, 2.94]}, "widening_over_the_clean_boundary_A": 0.07, "grains'_slide_from_the_start_A": 0.13, "largest_change_in_a_distance_under_3.5_A_from_the_start_A": 0.16, "guest's_Bader_charge_e": 0.85}, "notes_on_the_results": {"doubts": ["In r²SCAN and PBEsol and LAK this cell or the clean one lacks the second, refined self-consistent run, so their difference is less sure."]}}], "the_boundary": {"about": "In r²SCAN, for the clean boundary in the periodic bicrystal. A bond joins unlike atoms within 3.2 Å. An atom is disturbed if its neighbours lie, as a root mean square, over a tenth of the shortest bond from their places in either grain.", "lattice_constants_A": [6.001, 6.001, 4.8], "energy_J_m2": 0.283, "excess_volume_A3_per_A2": 0.0, "repeat's_area_A2": 36.9, "the_boundary's_plane_is": "no mirror or glide plane", "disturbed_atoms_per_nm2": 35.2, "net_bonds_missing_per_nm2": 2.7, "shortest_distances_A": {"bicrystal": {"Al–Al": 2.63, "Al–Cu": 2.45, "Cu–Cu": 2.38}, "bulk": {"Al–Al": 2.7, "Al–Cu": 2.56, "Cu–Cu": 2.4}}}, "structure_at_2.71_guests_per_nm2": {"guest's_place_among_the_atoms_between_counted_from_0": 24, "repeat_in_the_plane_A": [[7.6847, 0.0, 0.0], [0.8445, 4.8015, 0.0]], "lower_crystal": {"fills_the_heights_below_A": 4.833, "vectors_A": [[0.8445, 4.8015, 0.0], [-7.6847, 0.0, 0.0], [-3.8423, -1.8753, 2.3425]], "atoms_A": [["Cu", 8.464, 4.672, 6.59], ["Cu", 6.965, 6.135, 7.761], ["Al", 12.304, 5.272, 8.295], ["Al", 6.969, 3.659, 8.399], ["Al", 9.96, 3.128, 7.974], ["Al", 9.312, 5.803, 8.72]]}, "atoms_between_A": [["Cu", 2.282, 3.214, 5.414], ["Al", 5.28, 0.215, 5.631], ["Al", 7.624, 2.347, 5.948], ["Al", 2.283, 0.737, 6.056], ["Al", 4.627, 2.89, 6.379], ["Cu", 8.47, 4.675, 6.593], ["Cu", 6.12, 1.35, 7.759], ["Al", 2.274, 3.133, 7.981], ["Al", 3.771, 0.485, 8.296], ["Al", 6.953, 3.675, 8.37], ["Al", 0.784, 1.0, 8.715], ["Cu", 4.611, 2.819, 8.935], ["Cu", 3.124, 4.265, 10.139], ["Al", 6.107, 1.293, 10.295], ["Al", 0.775, 3.401, 10.573], ["Al", 3.145, 1.789, 10.755], ["Al", 5.454, 3.999, 11.073], ["Cu", 0.767, 0.909, 11.271], ["Cu", 6.943, 2.469, 12.335], ["Al", 3.11, 4.168, 12.72], ["Al", 7.805, 4.748, 13.037], ["Al", 4.646, 1.664, 13.04], ["Al", 1.611, 1.988, 13.296], ["Cu", 5.426, 4.033, 13.695], ["Al", 6.988, 2.481, 14.722], ["Al", 3.161, 0.681, 15.152], ["Al", 1.703, 3.53, 15.449], ["Al", 6.075, 0.171, 15.726], ["Al", 4.606, 2.836, 15.885], ["Cu", 0.813, 1.174, 16.009], ["Cu", 3.138, 4.442, 17.233], ["Al", 7.005, 2.651, 17.503], ["Al", 4.597, 0.493, 17.877], ["Al", 2.281, 2.122, 17.893], ["Al", 8.514, 4.799, 18.203], ["Cu", 4.646, 2.958, 18.413], ["Cu", 6.152, 1.49, 19.604], ["Al", 3.159, 4.496, 19.808], ["Al", 0.815, 2.346, 20.134], ["Al", 6.15, 3.958, 20.248], ["Al", 3.808, 1.812, 20.554], ["Cu", 7.658, 0.019, 20.764], ["Cu", 2.315, 3.347, 21.931], ["Al", 6.16, 1.554, 22.155], ["Al", 4.658, 4.209, 22.476], ["Al", 1.473, 1.019, 22.578], ["Al", 7.657, 3.685, 22.899], ["Cu", 3.813, 1.884, 23.115]], "upper_crystal": {"fills_the_heights_above_A": 23.696, "vectors_A": [[-0.8445, -4.8015, 0.0], [7.6847, 0.0, 0.0], [3.8423, 1.8753, 2.3425]], "atoms_A": [["Cu", -0.035, 0.003, 20.768], ["Cu", 1.464, -1.46, 21.939], ["Al", -3.874, -0.598, 22.472], ["Al", 1.461, 1.015, 22.577], ["Al", -1.53, 1.546, 22.151], ["Al", -0.882, -1.129, 22.897]]}}, "notes_on_the_results": {"doubts": ["Its disturbed atoms lie in separate layers, or spread over more than 9 Å, so it may include a fault beside the named boundary, and its values are those of the whole."]}, "run_times": ["r²SCAN relaxation between two leads, in our DFT code (84 atoms): 11 s on one H200.", "r²SCAN relaxation of a bicrystal and its third vector, in our DFT code, 2 runs (144 atoms): 79 to 108 s each on 32 vCPUs (AMD EPYC 9755, Intel Xeon).", "r²SCAN relaxation between two leads, in our DFT code, 2 runs (84 to 168 atoms): 48 to 170 s each on 32 vCPUs (AMD EPYC, AMD EPYC 9755).", "r²SCAN transmission in our DFT code, 3 runs (120 to 240 atoms): 2,576 to 6,298 s each on 32 vCPUs (AMD EPYC 9755, Intel Xeon).", "PBEsol transmission in our DFT code, 3 runs (120 to 240 atoms): 1,975 to 8,951 s each on 32 vCPUs (AMD EPYC 9755, Intel Xeon).", "LAK transmission in our DFT code, 3 runs (120 to 240 atoms): 1,526 to 11,471 s each on 32 vCPUs (AMD EPYC, AMD EPYC 9755, Intel Xeon).", "r²SCAN relaxation of a bicrystal and its third vector, in our DFT code, 2 runs (72 atoms): 62 to 87 s each on 16 vCPUs (AMD EPYC, Intel Xeon)."]}